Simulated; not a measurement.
{"material": "amorphous Ga₀.₆Zn₀.₄O₁.₃ on Si", "family": "amorphous insulators on silicon, germanium and other cubic channels", "design": {"channel": "Si", "host": "Ga", "guest": "Zn", "share": 0.4, "nitrogen": 0}, "what": "one cell of amorphous Ga₀.₆Zn₀.₄O₁.₃", "formula": "Ga34Zn23O74", "method": "Quenched from the melt with the learned potential PET-MAD, which also gave the vibrations, and relaxed with its cell in r²SCAN (our DFT code). The gap with vibrations is from one snapshot, so its difference from the gap at rest is noisy. A gap is at Γ. It passes over one filled level for every 20 anions, and up to as many empty ones that are spread over fewer than ten atoms. The optical permittivity is from r²SCAN in VASP.", "check_against_measurements": {"summary": "This method failed its check, against internal photoemission from one group on 12 channels and photoemission from seven groups on silicon. Between channels, a change in the insulator's conduction edge over the channel's valence edge was 0.68 eV off (root mean square), where 0.5 was allowed and predicting no change gives 0.70. A change of insulator was 0.69 eV off for electrons, against 0.64, and 0.87 for holes, against 0.92. Without silica, both were about twice as far off as predicting no change. Against internal photoemission, the conduction edges of insulators other than silica lay 0.5 eV too low on silicon, on average, and 0.5 eV too high on germanium. Barriers for holes were 0.7 eV too high on average, and Al₂O₃'s and HfO₂'s on silicon 0.9 to 2.3 eV too high. Nine of the alloy channels weren't compared, SiGe among them. The channel's gap, which the barrier for electrons subtracts, is unchecked, as are the density, the permittivity and the bonds.", "properties": {}}, "caveats": ["By our own rule, a cell is partly crystallised if its cations' strongest Bragg peak is over half a perfect crystal's. Glassy ones have 0.15 to 0.4 of it, and some lie between.", "The hybrid's gaps of these glasses can miss those of real films by about 2 eV either way. Silica's is 9.9 eV against a measured 8.9 (Afanas'ev and Stesmans, 2000)."], "quench_ps": 14.1, "partly_crystallised": false, "density_g_cm3": 4.891, "optical_permittivity_zz": 3.438, "gap_ev": {"r2scan": 2.054, "hse06": 3.27, "dielectric_dependent_pbe0": 4.409, "dielectric_dependent_pbe0_with_vibrations": 4.207}, "cations": {"Ga": {"anions_around": 4.206, "median_bond_angstrom": 1.861}, "Zn": {"anions_around": 3.87, "median_bond_angstrom": 1.969}}, "largest_force_left_ev_angstrom": 0.017, "structure_from_learned_potential": {"lattice_angstrom": [[12.034, 0.0, 0.0], [0.0, 12.034, 0.0], [0.0, 0.0, 12.034]], "sites_fractional": [["O", 0.9993, 0.5314, 0.5192], ["O", 0.9925, 0.3517, 0.6649], ["O", 0.4307, 0.7663, 0.3279], ["Ga", 0.0379, 0.8097, 0.1477], ["Ga", 0.9857, 0.1681, 0.3788], ["Zn", 0.3007, 0.2386, 0.1458], ["O", 0.2633, 0.275, 0.7183], ["O", 0.7823, 0.4813, 0.01], ["Ga", 0.1201, 0.7748, 0.6099], ["O", 0.053, 0.0658, 0.4681], ["Ga", 0.632, 0.4473, 0.9987], ["Zn", 0.0695, 0.9391, 0.8973], ["O", 0.7556, 0.9337, 0.8427], ["Ga", 0.7497, 0.1737, 0.5464], ["Zn", 0.7364, 0.1936, 0.2936], ["O", 0.3919, 0.5417, 0.1934], ["Zn", 0.7764, 0.0044, 0.7074], ["Zn", 0.5214, 0.4783, 0.4727], ["O", 0.1878, 0.0307, 0.8364], ["Ga", 0.8891, 0.4522, 0.9049], ["Ga", 0.5895, 0.0631, 0.1702], ["Ga", 0.151, 0.5241, 0.4802], ["O", 0.217, 0.9633, 0.2847], ["Zn", 0.6024, 0.333, 0.7062], ["O", 0.9557, 0.8306, 0.8668], ["O", 0.8392, 0.1636, 0.4182], ["Ga", 0.2432, 0.9653, 0.7004], ["O", 0.5659, 0.1847, 0.7831], ["O", 0.3601, 0.5603, 0.7404], ["O", 0.7507, 0.7434, 0.7019], ["O", 0.644, 0.0924, 0.0303], ["O", 0.8763, 0.1274, 0.6601], ["O", 0.633, 0.1656, 0.4389], ["O", 0.3867, 0.0466, 0.6674], ["O", 0.4319, 0.0747, 0.9478], ["Zn", 0.1347, 0.3935, 0.0164], ["O", 0.5838, 0.8608, 0.9812], ["Ga", 0.4524, 0.9036, 0.033], ["Zn", 0.818, 0.9202, 0.2329], ["Ga", 0.3408, 0.3163, 0.5932], ["O", 0.6342, 0.301, 0.9564], ["O", 0.7903, 0.8721, 0.0815], ["Ga", 0.527, 0.3399, 0.2004], ["Ga", 0.1348, 0.0327, 0.1702], ["O", 0.161, 0.7199, 0.1354], ["O", 0.7339, 0.7076, 0.9226], ["O", 0.0928, 0.9132, 0.6797], ["O", 0.5462, 0.9106, 0.7489], ["O", 0.4272, 0.3104, 0.0863], ["Ga", 0.1207, 0.3651, 0.2764], ["O", 0.3705, 0.5372, 0.4657], ["Zn", 0.0739, 0.6287, 0.0105], ["O", 0.6574, 0.0505, 0.6049], ["O", 0.9493, 0.707, 0.0732], ["Ga", 0.5447, 0.1777, 0.9389], ["Zn", 0.9195, 0.4502, 0.4086], ["O", 0.4146, 0.7505, 0.0886], ["O", 0.6234, 0.444, 0.1529], ["Zn", 0.3801, 0.9186, 0.2932], ["O", 0.067, 0.3281, 0.1362], ["O", 0.5059, 0.5246, 0.9603], ["Ga", 0.363, 0.0617, 0.5153], ["O", 0.4888, 0.3819, 0.3429], ["O", 0.0004, 0.6986, 0.6726], ["Ga", 0.5345, 0.0568, 0.7093], ["O", 0.0762, 0.9355, 0.065], ["O", 0.4583, 0.0062, 0.4101], ["O", 0.6032, 0.6129, 0.4355], ["Ga", 0.2834, 0.051, 0.9525], ["Ga", 0.6448, 0.8214, 0.841], ["O", 0.4666, 0.9751, 0.1681], ["O", 0.1994, 0.6488, 0.566], ["Ga", 0.7165, 0.6263, 0.3311], ["Zn", 0.3834, 0.4675, 0.0514], ["O", 0.0097, 0.3196, 0.3726], ["Zn", 0.9577, 0.2062, 0.1217], ["O", 0.618, 0.4875, 0.7615], ["Zn", 0.9525, 0.7709, 0.3987], ["Zn", 0.7303, 0.5994, 0.7676], ["O", 0.5778, 0.1996, 0.2353], ["Ga", 0.1441, 0.9518, 0.42], ["Ga", 0.8592, 0.7787, 0.9757], ["Ga", 0.1418, 0.3549, 0.683], ["O", 0.8079, 0.5046, 0.3118], ["O", 0.0264, 0.1152, 0.2392], ["O", 0.6277, 0.6835, 0.2114], ["O", 0.2916, 0.8216, 0.7226], ["Zn", 0.7862, 0.4278, 0.1722], ["O", 0.2251, 0.1191, 0.0785], ["O", 0.8688, 0.8996, 0.6118], ["O", 0.6242, 0.8587, 0.4706], ["Ga", 0.8972, 0.7981, 0.7272], ["Ga", 0.4669, 0.6711, 0.2099], ["O", 0.5272, 0.7133, 0.805], ["Ga", 0.5217, 0.7459, 0.448], ["Zn", 0.3312, 0.4633, 0.3213], ["O", 0.8121, 0.2695, 0.1707], ["O", 0.3047, 0.8997, 0.9896], ["O", 0.4485, 0.7279, 0.5816], ["Zn", 0.7786, 0.0064, 0.984], ["O", 0.3556, 0.2077, 0.4837], ["Zn", 0.7778, 0.2339, 0.9976], ["O", 0.8897, 0.1166, 0.0075], ["O", 0.4901, 0.3609, 0.5868], ["O", 0.2628, 0.4463, 0.9484], ["O", 0.2638, 0.3168, 0.2741], ["O", 0.7461, 0.3006, 0.6326], ["O", 0.2488, 0.9653, 0.5311], ["O", 0.2114, 0.3999, 0.5489], ["O", 0.1271, 0.5008, 0.7434], ["Ga", 0.4405, 0.8054, 0.7164], ["Ga", 0.6119, 0.0073, 0.4305], ["Ga", 0.2358, 0.5495, 0.8375], ["O", 0.0239, 0.4903, 0.9589], ["Ga", 0.9904, 0.5393, 0.6756], ["O", 0.8071, 0.7265, 0.4074], ["O", 0.2053, 0.6748, 0.9202], ["Zn", 0.9871, 0.015, 0.6045], ["O", 0.0846, 0.8165, 0.4625], ["O", 0.8632, 0.3063, 0.8666], ["O", 0.1554, 0.507, 0.3302], ["O", 0.9631, 0.8667, 0.2676], ["O", 0.6915, 0.0066, 0.2809], ["Ga", 0.3451, 0.6143, 0.5915], ["Ga", 0.8745, 0.2741, 0.7193], ["O", 0.8736, 0.531, 0.773], ["Zn", 0.6599, 0.7559, 0.0742], ["Ga", 0.4982, 0.5646, 0.814], ["Zn", 0.499, 0.2466, 0.4239], ["Ga", 0.2706, 0.7547, 0.0359], ["Zn", 0.7512, 0.7965, 0.5451]]}, "structure_after_r2scan": {"lattice_angstrom": [[11.948, 0.0, -0.177], [0.0, 12.16, -0.262], [-0.177, -0.262, 11.828]], "sites_fractional": [["O", 0.9954, 0.5047, 0.5231], ["O", 0.0083, 0.2804, 0.637], ["O", 0.4347, 0.7621, 0.324], ["Ga", 0.046, 0.8074, 0.1364], ["Ga", 0.978, 0.1719, 0.371], ["Zn", 0.322, 0.2287, 0.1392], ["O", 0.2731, 0.2845, 0.7136], ["O", 0.7957, 0.4943, 0.0051], ["Ga", 0.1342, 0.7749, 0.612], ["O", 0.9947, 0.0429, 0.4399], ["Ga", 0.6438, 0.4605, 0.9806], ["Zn", 0.0169, 0.9937, 0.9193], ["O", 0.7273, 0.9336, 0.8415], ["Ga", 0.7509, 0.1933, 0.5342], ["Zn", 0.755, 0.2043, 0.2633], ["O", 0.4113, 0.5275, 0.1945], ["Zn", 0.7405, 0.0003, 0.7024], ["Zn", 0.54, 0.4773, 0.4829], ["O", 0.1617, 0.037, 0.8504], ["Ga", 0.9006, 0.4502, 0.903], ["Ga", 0.6012, 0.0658, 0.1679], ["Ga", 0.1426, 0.5126, 0.4737], ["O", 0.2167, 0.969, 0.2963], ["Zn", 0.607, 0.3344, 0.7293], ["O", 0.9459, 0.8549, 0.8611], ["O", 0.8369, 0.2369, 0.4105], ["Ga", 0.2014, 0.9824, 0.7047], ["O", 0.5258, 0.2103, 0.7932], ["O", 0.3625, 0.5528, 0.7362], ["O", 0.7781, 0.7249, 0.6876], ["O", 0.6369, 0.114, 0.0254], ["O", 0.8413, 0.1234, 0.6479], ["O", 0.6363, 0.1248, 0.4552], ["O", 0.3464, 0.0473, 0.689], ["O", 0.4188, 0.0937, 0.9307], ["Zn", 0.1476, 0.3742, 0.0052], ["O", 0.5929, 0.8716, 0.0157], ["Ga", 0.4527, 0.8903, 0.0586], ["Zn", 0.8722, 0.9611, 0.2156], ["Ga", 0.3604, 0.329, 0.6001], ["O", 0.6482, 0.3137, 0.9367], ["O", 0.8096, 0.8784, 0.079], ["Ga", 0.5435, 0.3488, 0.203], ["Ga", 0.1395, 0.0311, 0.1768], ["O", 0.1705, 0.7193, 0.1265], ["O", 0.7258, 0.716, 0.9222], ["O", 0.0592, 0.9182, 0.6711], ["O", 0.4928, 0.9159, 0.8014], ["O", 0.4492, 0.2982, 0.0744], ["Ga", 0.1384, 0.3547, 0.2672], ["O", 0.3931, 0.5478, 0.4567], ["Zn", 0.0833, 0.6196, 0.0083], ["O", 0.5916, 0.0391, 0.6533], ["O", 0.9566, 0.7085, 0.0513], ["Ga", 0.5287, 0.2119, 0.9531], ["Zn", 0.9084, 0.4093, 0.4149], ["O", 0.4164, 0.742, 0.0881], ["O", 0.6364, 0.4417, 0.1408], ["Zn", 0.3803, 0.916, 0.3078], ["O", 0.0917, 0.3009, 0.1239], ["O", 0.506, 0.5318, 0.9639], ["Ga", 0.3378, 0.0783, 0.5372], ["O", 0.5118, 0.3752, 0.3526], ["O", 0.0136, 0.7045, 0.674], ["Ga", 0.4809, 0.0656, 0.7682], ["O", 0.0786, 0.9365, 0.0665], ["O", 0.4291, 0.9898, 0.4489], ["O", 0.6149, 0.614, 0.4436], ["Ga", 0.2792, 0.0406, 0.9523], ["Ga", 0.6177, 0.8291, 0.8629], ["O", 0.4723, 0.983, 0.1858], ["O", 0.1959, 0.6348, 0.5627], ["Ga", 0.724, 0.616, 0.3327], ["Zn", 0.3928, 0.4604, 0.0456], ["O", 0.035, 0.3097, 0.3667], ["Zn", 0.9685, 0.1982, 0.0991], ["O", 0.6343, 0.4946, 0.7945], ["Zn", 0.9601, 0.769, 0.3923], ["Zn", 0.7443, 0.6077, 0.7774], ["O", 0.585, 0.204, 0.2443], ["Ga", 0.1219, 0.953, 0.4172], ["Ga", 0.8606, 0.7855, 0.9607], ["Ga", 0.1432, 0.3421, 0.6611], ["O", 0.8111, 0.4907, 0.3146], ["O", 0.0081, 0.1028, 0.2272], ["O", 0.6364, 0.6757, 0.2116], ["O", 0.259, 0.8319, 0.7018], ["Zn", 0.8009, 0.4338, 0.1598], ["O", 0.2373, 0.1063, 0.0901], ["O", 0.8414, 0.9053, 0.6067], ["O", 0.6151, 0.85, 0.4815], ["Ga", 0.9087, 0.8136, 0.7134], ["Ga", 0.4761, 0.6632, 0.2066], ["O", 0.5127, 0.7179, 0.8057], ["Ga", 0.5144, 0.7342, 0.4548], ["Zn", 0.3425, 0.4629, 0.3242], ["O", 0.8299, 0.2756, 0.1419], ["O", 0.314, 0.8937, 0.9859], ["O", 0.4322, 0.7323, 0.5858], ["Zn", 0.7595, 0.0065, 0.9864], ["O", 0.3848, 0.2117, 0.4966], ["Zn", 0.7823, 0.2331, 0.9784], ["O", 0.8992, 0.0988, 0.9806], ["O", 0.5004, 0.391, 0.6102], ["O", 0.2733, 0.4289, 0.9393], ["O", 0.2867, 0.3161, 0.2666], ["O", 0.7451, 0.3126, 0.6365], ["O", 0.197, 0.0231, 0.5397], ["O", 0.2245, 0.4003, 0.5392], ["O", 0.1194, 0.4815, 0.739], ["Ga", 0.4126, 0.8105, 0.7226], ["Ga", 0.5742, 0.9939, 0.5058], ["Ga", 0.2401, 0.5274, 0.8289], ["O", 0.0353, 0.4774, 0.9709], ["Ga", 0.9958, 0.5547, 0.6746], ["O", 0.8175, 0.7205, 0.4008], ["O", 0.2127, 0.6577, 0.9088], ["Zn", 0.9579, 0.0177, 0.5938], ["O", 0.0972, 0.8119, 0.4624], ["O", 0.8829, 0.3017, 0.864], ["O", 0.1624, 0.4987, 0.3218], ["O", 0.9881, 0.8645, 0.268], ["O", 0.7416, 0.0443, 0.2352], ["Ga", 0.3437, 0.6047, 0.5875], ["Ga", 0.8801, 0.2693, 0.7123], ["O", 0.8842, 0.5211, 0.7689], ["Zn", 0.6859, 0.7664, 0.0964], ["Ga", 0.5014, 0.5693, 0.8154], ["Zn", 0.5137, 0.2246, 0.4035], ["Ga", 0.2737, 0.7496, 0.0214], ["Zn", 0.7489, 0.7786, 0.539]]}, "run_times": ["r²SCAN and HSE06 on the channel's crystal in our DFT code (8 atoms): 26 s on 16 vCPUs (Intel Xeon).", "melt, quench and vibrations of the glass with PET-MAD, 6 runs (131 atoms): 2,308 to 2,856 s each on 4 vCPUs (AMD EPYC).", "r²SCAN relaxation of the glass in our DFT code, 6 runs (131 atoms): 234 to 1,365 s each on 16 vCPUs (AMD EPYC, Intel Xeon).", "levels of the glass in our DFT code, once with HSE06 and twice with dielectric-dependent PBE0, 6 runs (131 atoms): 646 to 1,236 s each on 16 vCPUs (Intel Xeon).", "melt and quench of the insulator on the channel with PET-MAD, 10 runs (242 atoms): 723 to 1,331 s each on 16 vCPUs (AMD EPYC, Intel Xeon).", "r²SCAN relaxation of the stack in our DFT code, 10 runs (242 atoms): 180 to 331 s each on 16 vCPUs (AMD EPYC, Intel Xeon)."]}